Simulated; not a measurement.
{"layers_of": "N", "formula": "N", "series": "Only the coverage changes.", "face": "Ti₅Si₃(0001)", "about": "Part of a network of reactions for the thermal atomic layer deposition of Ti5Si3 on itself. The slab was cut from the crystal at rev-vdW-DF2's lattice (a = 7.444, c = 5.105 Å), and is 7.7 Å thick, with its lowest 53% of atoms held and Si and Ti outermost. In rev-vdW-DF2 it had the lowest surface energy of 13 endings of 3 low-index faces that aren't polar, each in its smallest cell, at chemical potentials midway between those of the film's equilibria with its two neighbouring solids. It's a magnet in rev-vdW-DF2, with up to 0.3 μB on an atom, and the learned potentials that proposed its structures take no spin. In rev-vdW-DF2's tests of this slab with Cl, CO and an adatom, a finer k-mesh than the energies' moved an energy of adsorption by up to 0.005 eV (0.2%), and more held layers by 0.08 eV (3.8%), where the percentages are of those energies' mean size. The moments lie in the slab's held underside, and the calculated crystal has none. They vary by a few μB a cell with the method and the k-mesh, at little cost in energy. r²SCAN+rVV10 would make the clean slab a stronger magnet, and 10 meV an atom lower than without spin, but that state isn't used.", "method": "Plane-wave PAW DFT in our DFT code. rev-vdW-DF2 made the structures and vibrations, from starts that learned potentials proposed, and r²SCAN+rVV10, optB88-vdW and RPBE are single points on those structures. optB88-vdW is close kin to rev-vdW-DF2, so their agreement shows little. RPBE has no dispersion, so it binds large fragments too weakly, to the slab and to each other. A star marks what is adsorbed. Energies are electronic, with no zero-point energy unless they say so. PET-MAD ran with D3 dispersion. The slab is Ti54Si36, with its lowest 48 atoms held, in a cell of 1.44 nm² by 22.5 Å, with a dipole correction. Its k-mesh is 2×2 shifted for structures and 3×3 shifted for energies, which are extrapolated from a Gaussian smearing of 0.2 eV. Each energy had a search for lower electronic states. rev-vdW-DF2's also tested for a magnet, and the other methods have spin only where it found one. Each layer is the lowest that was found with every copy whole and touching the slab, and with no atom of the slab over about 1.8 Å from its site. It has to repeat with the cell, so an order that doesn't fit is missed. Copies may not come within bonding distance, of about 1.25 single bonds, except by metal, Si or B atoms, or as bare P. Nothing here tests a layer against breaking up, or against a compound of the film.", "known_errors": ["Against 9 binding energies of H, O and small molecules on Ru, Rh and Ir, derived from measurements, the mean absolute error was 0.33 eV (29% of the mean size) in rev-vdW-DF2, 0.49 (43%) in r²SCAN+rVV10, 0.33 (29%) in optB88-vdW and 0.29 (25%) in RPBE. In rev-vdW-DF2, all of them were too strong. RPBE's error is mostly that of NH₃ and two alkanes, which it binds too weakly or not at all. In rev-vdW-DF2, 7 differences between them of over 0.2 eV (0.61 on average) were 25% off, and 100% had the right sign. So rev-vdW-DF2 missed our pass mark (0.2 eV and 25%, with differences under 50% off and 85% right in sign). Trends between faces are barely tested. No measured case had a halogen, a precursor or a large ligand, or was on Mo or a compound.", "Against the 7 densest layers seen in vacuum on Ru and Rh, the mean absolute error was 0.10 of a layer (17% of the mean size) in rev-vdW-DF2, 0.14 (23%) in r²SCAN+rVV10, 0.10 (17%) in optB88-vdW and 0.08 (14%) in RPBE. Ours end where one more molecule binds by under 30 kT, partly at assumed temperatures, and Cl's and Br's were 56% and 31% too dense in rev-vdW-DF2, though slow sticking may limit the measured ones. Against 2 measured falls of binding with coverage on Ru, the mean absolute error was 0.18 eV (41% of the mean size) in rev-vdW-DF2, 0.15 (34%) in r²SCAN+rVV10, 0.18 (40%) in optB88-vdW and 0.07 (16%) in RPBE. So rev-vdW-DF2 met our pass mark (20% in the layers, and 0.2 eV and 50% in the falls). No measured case was of a large ligand, or on Mo or a compound.", "For 42 random fragments and faces, a search twice as long from another seed differed by 0.010 eV a copy on average over 216 counts (4% of their mean change with coverage), and 0.24 at worst, where no atom of the slab had moved by over 0.8 Å. Where one had, it was 0.037 eV a copy on average over 69 counts (11% of their mean change with coverage), and 0.23 at worst.", "In 54 random cases with no spin in the narrower cells, VASP's r²SCAN+rVV10 gave the changes in a copy's mean energy with coverage within 0.011 eV of this program's on average (2.4% of their mean size), and 0.05 eV at worst."], "search": "At each count the learned potential PET-MAD began 64 to 144 relaxations, of ordered and random arrangements and of changes to the lowest. Another learned potential also ranked the lowest, with short anneals. DFT relaxed up to 4 of each count, and a lower one may exist.", "reaction": "½ N2(g) → N*", "how_to_read": "A further copy's energy is the mean for those added since the row before. Structures have z from the clean slab's highest atom. Only the last listed copy vibrates, with everything else still, and it needn't be a typical one.", "clean_face_in_rev-vdW-DF2": {"sides_Å": [[12.89, 0.0], [-6.45, 11.17]], "repeats_of_its_smallest_cell": 3, "work_function_eV": 4.54, "highest_atoms_Å": "Ti 4.30 7.44 -1.13; Ti 4.30 0.00 -1.13; Ti -2.15 3.72 -1.13; Ti 2.15 3.72 -1.13; Ti -4.30 7.44 -1.14; Ti 8.60 0.00 -1.13; Ti 0.00 5.57 -0.20; Ti 6.45 9.29 -0.20; Ti 6.45 1.84 -0.20; Ti 4.82 4.66 -0.20; Ti -1.62 8.38 -0.20; Ti 11.27 0.94 -0.21; Ti 1.63 8.38 -0.20; Ti 1.63 0.94 -0.20; Ti 8.08 4.66 -0.20; Si 0.00 2.87 0.00; Si 6.45 6.60 0.00; Si 0.00 10.32 0.00; Si 2.49 6.01 0.00; Si -3.96 9.73 0.00; Si 8.94 2.28 0.00; Si 3.96 9.73 0.00; Si 3.96 2.28 0.00; Si -2.49 6.01 0.00"}, "layers": [{"copies": 1, "per_nm²": 0.7, "each_further_copy_eV": {"rev-vdW-DF2": -4.34, "r²SCAN+rVV10": -4.48, "optB88-vdW": -4.34, "RPBE": -3.46, "range": "1.02 eV, 25% of their mean size (0.14 eV without RPBE)", "signs": "agree"}, "in_rev-vdW-DF2": {"copies_by_their_bonds": {"N to 6 Ti": 1}, "bonds_to_the_slab_Å": {"N–Ti": "2.07 to 2.17"}, "copies_under_a_slab_atom": 1, "mean_bader_charge_e": -1.76, "work_function_eV": 4.57, "moment_of_the_cell_μB": {"clean": 2.07, "with_it": 2.33}, "largest_move_of_a_slab_atom_Å": 0.13, "the_last_copy's_wavenumbers_cm-1": "459 503 503", "structure_Å": "N 0.00 0.00 -1.34"}}, {"copies": 3, "per_nm²": 2.1, "each_further_copy_eV": {"rev-vdW-DF2": -4.37, "r²SCAN+rVV10": -4.5, "optB88-vdW": -4.37, "RPBE": -3.5, "range": "1.00 eV, 24% of their mean size (0.13 eV without RPBE)", "signs": "agree"}, "mean_of_all_copies_eV": {"rev-vdW-DF2": -4.36, "r²SCAN+rVV10": -4.5, "optB88-vdW": -4.36, "RPBE": -3.49}, "in_rev-vdW-DF2": {"copies_by_their_bonds": {"N to 6 Ti": 3}, "bonds_to_the_slab_Å": {"N–Ti": "2.07 to 2.16"}, "to_the_nearest_other_copy_Å": "7.44", "copies_under_a_slab_atom": 3, "mean_bader_charge_e": -1.77, "work_function_eV": 4.6, "moment_of_the_cell_μB": {"clean": 2.07, "with_it": 1.57}, "largest_move_of_a_slab_atom_Å": 0.14, "the_last_copy's_wavenumbers_cm-1": "461 507 507", "structure_Å": "N 0.00 0.00 -1.35; N 6.45 3.72 -1.35; N 0.00 7.44 -1.35"}}, {"copies": 6, "per_nm²": 4.2, "each_further_copy_eV": {"rev-vdW-DF2": -1.74, "r²SCAN+rVV10": -1.85, "optB88-vdW": -1.76, "RPBE": -1.29, "range": "0.56 eV, 34% of their mean size (0.11 eV without RPBE)", "signs": "agree"}, "mean_of_all_copies_eV": {"rev-vdW-DF2": -3.05, "r²SCAN+rVV10": -3.17, "optB88-vdW": -3.06, "RPBE": -2.39}, "in_rev-vdW-DF2": {"copies_by_their_bonds": {"N to 6 Ti": 3, "N to 1 Si and 2 Ti": 3}, "bonds_to_the_slab_Å": {"N–Si": "1.83", "N–Ti": "1.91 to 2.15"}, "to_the_nearest_other_copy_Å": "2.78", "copies_under_a_slab_atom": 3, "mean_bader_charge_e": -1.68, "work_function_eV": 4.91, "moment_of_the_cell_μB": {"clean": 2.07, "with_it": 1.12}, "largest_move_of_a_slab_atom_Å": 0.22, "the_last_copy_is_bonded": "N to 1 Si and 2 Ti", "the_last_copy's_wavenumbers_cm-1": "432 481 582", "structure_Å": "N 12.89 0.01 -1.39; N 0.00 1.46 0.99; N 6.45 3.73 -1.39; N 0.00 8.90 0.99; N 0.00 7.46 -1.39; N 6.45 5.18 0.99"}}, {"copies": 9, "per_nm²": 6.3, "mean_of_all_copies_eV": {"rev-vdW-DF2": -2.46, "r²SCAN+rVV10": -2.56, "optB88-vdW": -2.49, "RPBE": -1.81}, "in_rev-vdW-DF2": {"copies_by_their_bonds": {"N to 1 Si and 2 Ti": 3, "N to 6 Ti": 3, "N to 1 Si and 3 Ti": 1, "N to 1 Si and 5 Ti": 1, "N to 3 Ti": 1}, "bonds_to_the_slab_Å": {"N–Si": "1.69 to 1.82", "N–Ti": "1.86 to 2.28"}, "to_the_nearest_other_copy_Å": "2.53 to 3.68", "copies_under_a_slab_atom": 4, "mean_bader_charge_e": -1.69, "work_function_eV": 5.12, "moment_of_the_cell_μB": {"clean": 2.07, "with_it": 1.23}, "largest_move_of_a_slab_atom_Å": 0.96, "the_last_copy_is_bonded": "N to 1 Si and 2 Ti", "the_last_copy's_wavenumbers_cm-1": "453 506 579", "structure_Å": "N 1.46 6.52 0.89; N 7.73 2.88 0.99; N 6.44 7.81 0.26; N -0.03 0.07 -1.55; N 6.55 3.72 -1.44; N 0.00 7.46 -1.34; N 4.39 2.43 -0.73; N 12.84 0.25 0.98; N -0.14 9.09 0.95"}}, {"copies": 12, "per_nm²": 8.3, "mean_of_all_copies_eV": {"rev-vdW-DF2": -2.13, "r²SCAN+rVV10": -2.22, "optB88-vdW": -2.16, "RPBE": -1.52}, "in_rev-vdW-DF2": {"copies_by_their_bonds": {"N to 1 Si and 2 Ti": 6, "N to 6 Ti": 3, "N to 1 Si and 5 Ti": 2, "N to 2 Si and 2 Ti": 1}, "bonds_to_the_slab_Å": {"N–Si": "1.75 to 1.87", "N–Ti": "1.90 to 2.39"}, "to_the_nearest_other_copy_Å": "2.55 to 2.85", "copies_under_a_slab_atom": 5, "mean_bader_charge_e": -1.73, "work_function_eV": 5.35, "moment_of_the_cell_μB": {"clean": 2.07, "with_it": 0.89}, "largest_move_of_a_slab_atom_Å": 1.19, "the_last_copy_is_bonded": "N to 1 Si and 2 Ti", "the_last_copy's_wavenumbers_cm-1": "456 567 585", "structure_Å": "N 1.34 6.41 0.98; N -5.14 10.16 0.96; N 7.84 2.83 0.90; N 5.33 0.62 0.63; N 0.08 0.04 -1.38; N 6.53 3.79 -1.41; N -0.02 7.42 -1.31; N 4.29 2.64 -0.53; N 4.31 9.95 -0.69; N 6.32 5.37 0.92; N 12.71 1.58 0.98; N -0.22 9.02 1.02"}}, {"copies": 13, "per_nm²": 9.0, "mean_of_all_copies_eV": {"rev-vdW-DF2": -2.05, "r²SCAN+rVV10": -2.15, "optB88-vdW": -2.09, "RPBE": -1.45}, "in_rev-vdW-DF2": {"copies_by_their_bonds": {"N to 1 Si and 2 Ti": 6, "N to 6 Ti": 3, "N to 2 Si and 2 Ti": 2, "N to 1 Si and 5 Ti": 2}, "bonds_to_the_slab_Å": {"N–Si": "1.74 to 1.86", "N–Ti": "1.88 to 2.42"}, "to_the_nearest_other_copy_Å": "2.55 to 2.86", "copies_under_a_slab_atom": 5, "mean_bader_charge_e": -1.75, "work_function_eV": 5.35, "moment_of_the_cell_μB": {"clean": 2.07, "with_it": 0.87}, "largest_move_of_a_slab_atom_Å": 1.15, "the_last_copy_is_bonded": "N to 1 Si and 2 Ti", "the_last_copy's_wavenumbers_cm-1": "443 559 596", "structure_Å": "N 1.36 6.38 0.97; N -5.09 10.21 0.96; N 7.86 2.81 0.92; N 5.26 8.07 0.63; N 5.33 0.63 0.63; N 0.07 0.05 -1.40; N 6.56 3.80 -1.40; N -0.01 7.41 -1.32; N 4.29 2.60 -0.61; N 4.23 10.07 -0.57; N 6.30 5.29 0.98; N 12.72 1.59 0.98; N -0.19 9.02 1.02"}}, {"copies": 18, "per_nm²": 12.5, "mean_of_all_copies_eV": {"rev-vdW-DF2": -1.82, "r²SCAN+rVV10": -1.92, "optB88-vdW": -1.87, "RPBE": -1.21}, "in_rev-vdW-DF2": {"copies_by_their_bonds": {"N to 1 Si and 2 Ti": 6, "N to 2 Si and 2 Ti": 3, "N to 1 Si and 3 Ti": 3, "N to 6 Ti": 3, "N to 1 Si and 5 Ti": 3}, "bonds_to_the_slab_Å": {"N–Si": "1.69 to 1.87", "N–Ti": "1.86 to 2.38"}, "to_the_nearest_other_copy_Å": "2.54 to 2.84", "copies_under_a_slab_atom": 9, "mean_bader_charge_e": -1.81, "work_function_eV": 5.16, "moment_of_the_cell_μB": {"clean": 2.07, "with_it": 0.85}, "largest_move_of_a_slab_atom_Å": 1.21, "the_last_copy_is_bonded": "N to 1 Si and 2 Ti", "the_last_copy's_wavenumbers_cm-1": "443 538 675", "structure_Å": "N 1.34 6.29 0.99; N -5.11 10.01 0.99; N 7.78 2.57 0.99; N -1.25 4.33 0.78; N 5.19 8.05 0.78; N 5.19 0.60 0.78; N 7.29 6.44 -0.35; N 0.84 10.16 -0.35; N 0.84 2.72 -0.35; N 0.01 0.01 -1.24; N 6.46 3.73 -1.24; N 0.01 7.45 -1.24; N 4.13 2.41 -0.66; N -2.32 6.13 -0.66; N 4.13 9.85 -0.66; N 5.91 4.99 1.34; N 12.36 1.27 1.34; N -0.53 8.72 1.34"}}, {"copies": 24, "per_nm²": 16.7, "mean_of_all_copies_eV": {"rev-vdW-DF2": -1.56, "r²SCAN+rVV10": -1.69, "optB88-vdW": -1.61, "RPBE": -0.98}, "in_rev-vdW-DF2": {"copies_by_their_bonds": {"N to 1 Si and 2 Ti": 8, "N to 2 Si and 2 Ti": 5, "N to 1 Si and 3 Ti": 4, "N to 1 Si and 5 Ti": 3, "N to 6 Ti": 2, "N to 5 Ti": 1, "N to 1 Si and 1 Ti": 1}, "bonds_to_the_slab_Å": {"N–Si": "1.66 to 2.25", "N–Ti": "1.80 to 2.46"}, "to_the_nearest_other_copy_Å": "2.44 to 2.84", "copies_under_a_slab_atom": 10, "mean_bader_charge_e": -1.8, "work_function_eV": 5.52, "moment_of_the_cell_μB": {"clean": 2.07, "with_it": 0.86}, "largest_move_of_a_slab_atom_Å": 1.51, "the_last_copy_is_bonded": "N to 1 Si and 2 Ti", "the_last_copy's_wavenumbers_cm-1": "394 503 720", "structure_Å": "N 6.85 6.54 -0.60; N -0.60 8.68 1.33; N 5.36 8.19 1.00; N -0.09 7.36 -1.33; N 5.53 0.65 0.89; N 0.04 0.08 -1.32; N -1.36 4.32 0.81; N 6.14 5.13 1.55; N 0.58 9.97 -0.61; N 4.45 9.87 -0.72; N 1.19 6.18 0.92; N 6.48 3.78 -1.41; N 4.07 6.12 0.29; N -0.61 1.35 1.31; N 7.70 2.81 0.94; N 2.72 8.79 0.62; N 0.85 2.79 -0.33; N 9.24 0.66 0.31; N 3.99 2.89 2.21; N 4.23 2.50 -0.48; N 2.95 0.38 0.78; N -5.53 10.14 1.09; N 10.52 6.08 -0.67; N -3.62 8.20 0.52"}}, {"copies": 27, "per_nm²": 18.8, "mean_of_all_copies_eV": {"rev-vdW-DF2": -1.48, "r²SCAN+rVV10": -1.63, "optB88-vdW": -1.54, "RPBE": -0.91}, "in_rev-vdW-DF2": {"copies_by_their_bonds": {"N to 1 Si and 2 Ti": 8, "N to 2 Si and 3 Ti": 4, "N to 1 Si and 5 Ti": 3, "N to 2 Si and 2 Ti": 3, "N to 1 Si and 1 Ti": 3, "N to 1 Si and 3 Ti": 3, "N to 5 Ti": 3}, "bonds_to_the_slab_Å": {"N–Si": "1.64 to 1.89", "N–Ti": "1.81 to 2.45"}, "to_the_nearest_other_copy_Å": "2.49 to 2.74", "copies_under_a_slab_atom": 13, "mean_bader_charge_e": -1.81, "work_function_eV": 6.1, "moment_of_the_cell_μB": {"clean": 2.07, "with_it": 0.79}, "largest_move_of_a_slab_atom_Å": 1.55, "the_last_copy_is_bonded": "N to 2 Si and 3 Ti", "the_last_copy's_wavenumbers_cm-1": "439 608 628", "structure_Å": "N 0.73 6.36 1.42; N 7.19 2.37 1.41; N -5.69 9.82 1.43; N -2.46 6.12 -0.51; N 2.89 4.34 0.74; N 4.13 9.65 -0.51; N 2.53 1.54 2.11; N 2.51 8.97 1.99; N 8.95 5.19 2.07; N 0.97 9.74 -0.48; N 7.66 6.11 -0.12; N 1.25 2.35 -0.16; N -0.60 1.30 1.45; N -0.78 9.10 1.29; N 5.74 4.99 1.35; N 6.35 11.04 -1.28; N -0.18 7.39 -1.30; N 6.23 3.67 -1.33; N 8.92 3.42 -0.34; N -3.81 10.82 -0.17; N 2.68 7.29 -0.14; N -1.08 4.12 0.57; N 4.01 2.35 -0.41; N 5.20 7.81 0.80; N -3.45 7.98 0.81; N 9.52 0.65 0.57; N 7.55 1.27 -1.03"}}, {"copies": 29, "per_nm²": 20.1, "mean_of_all_copies_eV": {"rev-vdW-DF2": -1.4, "r²SCAN+rVV10": -1.55, "optB88-vdW": -1.46, "RPBE": -0.83}, "in_rev-vdW-DF2": {"copies_by_their_bonds": {"N to 1 Si and 2 Ti": 10, "N to 1 Si and 3 Ti": 4, "N to 2 Si and 3 Ti": 3, "N to 2 Si and 2 Ti": 3, "N to 5 Ti": 3, "N to 1 Si and 1 Ti": 3, "N to 1 Si and 5 Ti": 2, "N to 1 Si and 4 Ti": 1}, "bonds_to_the_slab_Å": {"N–Si": "1.64 to 1.94", "N–Ti": "1.77 to 2.57"}, "to_the_nearest_other_copy_Å": "2.47 to 2.93", "copies_under_a_slab_atom": 13, "mean_bader_charge_e": -1.79, "work_function_eV": 6.34, "moment_of_the_cell_μB": {"clean": 2.07, "with_it": 0.87}, "largest_move_of_a_slab_atom_Å": 1.64, "the_last_copy_is_bonded": "N to 1 Si and 1 Ti", "the_last_copy's_wavenumbers_cm-1": "260 662 798", "structure_Å": "N 1.32 2.29 -0.21; N -3.87 10.73 -0.30; N 3.00 4.23 0.71; N 4.01 2.37 -0.57; N -0.60 1.23 1.30; N 5.30 0.46 0.64; N -5.65 9.85 1.50; N -1.09 4.01 0.64; N 6.32 11.09 -1.34; N 5.75 4.99 1.23; N 7.29 2.52 1.50; N 1.09 6.16 1.74; N -3.53 7.93 0.70; N -0.44 9.02 1.62; N 6.24 3.65 -1.41; N 7.47 1.31 -0.92; N 1.34 9.81 -0.13; N -1.53 6.67 1.62; N 9.48 0.60 0.76; N 8.99 3.34 -0.36; N -0.17 7.34 -0.95; N -2.61 5.93 -0.67; N 2.71 9.00 2.12; N 8.78 5.31 2.04; N 4.04 9.86 -0.53; N 2.58 7.12 -0.23; N 7.48 6.03 -0.49; N 5.32 7.86 0.57; N 2.59 1.48 2.05"}}], "denser_layers": "With 30 copies PET-MAD's relaxations left no such layer: two copies came within bonding distance (54 starts); one of the slab's atoms left its site (10 starts). DFT didn't try that count. Beyond 27 in the cell further copies bind over 3.5 eV more weakly than a lone one in rev-vdW-DF2, so those rows are forced packings. A real layer may saturate well before that, or take up more by rebuilding the face further.", "whether_the_methods_agree_on_further_copies": {"margin_eV": 0.05, "on_each_member's_sign": {"agree": 3, "disagree": 0}, "on_each_pair's_order": {"agree": 2, "disagree": 0, "too_close_to_tell": 1}}, "doubts": ["Some of these results are doubtful; see the notes after them."], "notes_on_the_results": {"doubts": ["The layer of 1 has no spin in r²SCAN+rVV10, which would make the slab a stronger magnet. Its energy includes rev-vdW-DF2's change with spin less the clean slab's, of -0.01 eV.", "The layer of 1 had the program's warning on its electronic state: unconfirmed state.", "The layer of 3 has no spin in r²SCAN+rVV10, which would make the slab a stronger magnet. Its energy includes rev-vdW-DF2's change with spin less the clean slab's, of 0.00 eV.", "The layer of 6 has no spin in r²SCAN+rVV10, which would make the slab a stronger magnet. Its energy includes rev-vdW-DF2's change with spin less the clean slab's, of -0.01 eV.", "The layer of 9 has no spin in r²SCAN+rVV10, which would make the slab a stronger magnet. Its energy includes rev-vdW-DF2's change with spin less the clean slab's, of 0.00 eV.", "The layer of 9 had the program's warning on its electronic state: unconfirmed state.", "The layer of 12 has no spin in r²SCAN+rVV10, which would make the slab a stronger magnet. Its energy includes rev-vdW-DF2's change with spin less the clean slab's, of 0.01 eV.", "The layer of 13 has no spin in r²SCAN+rVV10, which would make the slab a stronger magnet. Its energy includes rev-vdW-DF2's change with spin less the clean slab's, of 0.01 eV.", "The layer of 13 had the program's warning on its electronic state: unconfirmed state.", "The layer of 18 has no spin in r²SCAN+rVV10, which would make the slab a stronger magnet. Its energy includes rev-vdW-DF2's change with spin less the clean slab's, of 0.02 eV.", "The layer of 18 had the program's warning on its electronic state: unconfirmed state.", "The layer of 24 has no spin in r²SCAN+rVV10, which would make the slab a stronger magnet. Its energy includes rev-vdW-DF2's change with spin less the clean slab's, of 0.02 eV.", "The layer of 27 has no spin in r²SCAN+rVV10, which would make the slab a stronger magnet. Its energy includes rev-vdW-DF2's change with spin less the clean slab's, of 0.03 eV.", "The layer of 29 has no spin in r²SCAN+rVV10, which would make the slab a stronger magnet. Its energy includes rev-vdW-DF2's change with spin less the clean slab's, of 0.03 eV.", "The layer of 29 had the program's warning on its electronic state: unconfirmed state.", "With 9, 12, 13, 18, 24, 27, 29 in the cell, atoms of the slab move by up to 1.6 Å, which the listed structures don't show. So those energies include a lifting of atoms or a rebuilding of the face, which wasn't searched for itself. They can lie several eV a cell above the lowest, so no further copy's energy is listed between such a row and the next."]}, "run_times": ["a search for a fragment's layers with the learned potential PET-MAD (120 atoms): 8,211 s on 16 vCPUs (AMD EPYC).", "anneals by molecular dynamics, and relaxations with a learned potential, and not DFT, 10 runs (91 to 119 atoms): 82 to 150 s each on one shared H100.", "relaxations with a learned potential, and not DFT, 10 runs (91 to 119 atoms): 1 to 3 s each on one shared H100.", "rev-vdW-DF2 relaxation of a slab in our DFT code, 31 runs (90 to 119 atoms): 336 to 1,745 s each on 16 vCPUs (AMD EPYC, Intel Xeon).", "rev-vdW-DF2 single point on a slab in our DFT code, with a search for lower electronic states, 17 runs (90 to 119 atoms): 47 to 2,087 s each on 16 vCPUs (AMD EPYC, Intel Xeon).", "r²SCAN+rVV10 single point on a slab in our DFT code, with a search for lower electronic states, 11 runs (90 to 119 atoms): 187 to 466 s each on 16 vCPUs (AMD EPYC, Intel Xeon).", "optB88-vdW single point on a slab in our DFT code, with a search for lower electronic states, 5 runs (90 to 99 atoms): 676 to 4,443 s each on 16 vCPUs (AMD EPYC, Intel Xeon).", "RPBE single point on a slab in our DFT code, with a search for lower electronic states, 5 runs (90 to 99 atoms): 780 to 1,843 s each on 16 vCPUs (AMD EPYC, Intel Xeon).", "rev-vdW-DF2 force constants of an adsorbate by finite differences in our DFT code, 10 runs (91 to 119 atoms): 200 to 537 s each on 16 vCPUs (AMD EPYC, Intel Xeon).", "rev-vdW-DF2 single point on a slab in our DFT code, with a search for lower electronic states, 6 runs (102 to 119 atoms): 520 to 4,889 s each on 32 vCPUs (AMD EPYC, Intel Xeon).", "optB88-vdW single point on a slab in our DFT code, with a search for lower electronic states, 6 runs (102 to 119 atoms): 369 to 791 s each on 32 vCPUs (AMD EPYC, Intel Xeon).", "RPBE single point on a slab in our DFT code, with a search for lower electronic states, 6 runs (102 to 119 atoms): 405 to 1,413 s each on 32 vCPUs (AMD EPYC, Intel Xeon)."]}